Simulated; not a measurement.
{"formula": "KBaFeF6", "space_group": "P312", "property": "effective masses", "method": {"name": "r²SCAN+U without spin–orbit coupling or phonons, as the bare bands' conductivity masses, averaged over each edge's carriers at 300 K", "program": "The DFT code and BoltzTraP2 26.3.1"}, "notes": ["A carrier's mass is the harmonic mean over directions.", "The distance to the next band is the least at one k-point, among the states within 0.1 eV of the edge.", "The moments are held in their order, which a real crystal may have lost at 300 K. Another order, even of nearly the same energy, can halve or double a heavy mass.", "Values are capped at 50 mₑ. A heavier mass is only rough, and the interpolation's noise can make it far too light.", "These masses can depend strongly on the U, and with the same U two codes differed by a quarter in one of our tests. Real carriers in such a crystal may hop as small polarons, which are left out.", "The remaining notes are on the crystal's structure and ground state.", "In our tests on five chlorides and bromides, the gap in r²SCAN with a U was up to 1.5 eV too narrow. We have tested no fluoride, whose gap may be several eV too narrow.", "r²SCAN+U can choose the wrong magnetic order, or give one to a crystal that really has none."], "caution": "Some of these results are doubtful; see the notes after them.", "values": {"electron_mass_mₑ": "over 50", "electron_masses_by_direction_mₑ": {"in the ab plane": "over 50", "along c": "over 50"}, "electron_density_of_states_mass_mₑ": "over 50", "distance_to_the_next_conduction_band_of_its_spin_eV": 0.0, "hole_mass_mₑ": "over 50", "hole_masses_by_direction_mₑ": {"in the ab plane": "over 50", "along c": "over 50"}, "hole_density_of_states_mass_mₑ": 32, "effective_density_of_valence_states_at_300_K_per_cm3": 4.5e+21, "distance_to_the_next_valence_band_of_its_spin_eV": 0.0}, "structure": {"cell": {"a": 5.998, "c": 5.22}, "sites": [["K", "1a", 0, 0, 0], ["Ba", "1d", "1/3", "2/3", 0.5], ["Fe", "1e", "2/3", "1/3", 0], ["F", "6l", 0.4083, 0.0579, 0.7864]], "relaxed_in": "r²SCAN+U (U = 2.5 eV on Fe)", "starting_structure": "a calculated one from the Alexandria database"}, "ground_state": {"method": "r²SCAN+U", "program": "dft", "energy_above_hull_meV_per_atom": 70, "magnetic_order": "antiferromagnetic", "kind_of_order_is_decided_in_this_method": false}, "notes_on_the_results": {"notes": ["Electrons: 410 mₑ in the ab plane and over 100000 along c, with a harmonic mean of 620. Their density-of-states mass, with all bands and valleys, is 57 mₑ. At the edge's own wavevector, the next band of its spin lies 0.02 eV higher. Among the states within 0.1 eV of the edge, that vertical distance falls to zero.", "Holes: 140 mₑ in the ab plane and 480 along c, with a harmonic mean of 190. Their density-of-states mass, with all bands and valleys, is 32.0 mₑ. At the edge's own wavevector, the next band of its spin lies 0.04 eV lower. Among the states within 0.1 eV of the edge, that vertical distance falls to zero.", "The magnetic cell is twice as large as the crystal's primitive cell. That folds the bands, so the next band can be the same one, brought from another wavevector.", "The remaining notes are on the crystal's structure and ground state.", "The magnetic order is undecided, since the lowest states are too close to rank with confidence.", "The gap depends on the order: in r²SCAN+U and on the same k-points, another state, with a net moment of 5.0 μB per formula unit, has a gap that is 0.13 eV narrower."], "on_the_method": {"known_error": "We have no test on magnets or on bands as narrow as its electrons' and holes', whose masses depend strongly on the functional and the U, and whose real carriers often hop as small polarons."}}, "run_times": {"this_property": ["r²SCAN+U single point with band energies, 5 runs (18 atoms, 150 k-points, spin-polarised): from 15 s (bands at 2 k-points) to 3.5 min (bands at 320 k-points) on 16 vCPUs, summing to 6.1 min.", "BoltzTraP2, band interpolation and Boltzmann transport (18 atoms, 10 bands, 28 irreducible k-points): 4 s on 4 vCPUs (AMD EPYC).", "Together these used 98 vCPU-minutes."]}}